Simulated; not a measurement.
{"formula": "MgS", "space_group": "P6_3mc", "property": "Pockels effect", "method": {"name": "r²SCAN perturbation theory for χ⁽²⁾, the Raman tensors, the Born charges and the vibrations at Γ, in a clamped cell at 0 K and at low optical frequency", "program": "The DFT code, with our own scripts for combining those by Veithen, Gonze and Ghosez's formula", "known_error": "In our tests on ten bulk crystals with gaps over 1.5 eV in r²SCAN, a main entry was typically 16% from the measured one and 0.6 to 1.3 times it, but three or four times off against films of AlN and GaN, and other entries were rougher."}, "notes": ["r is in Voigt's notation, with x along a and z along c. Symmetry gives the entries that aren't listed, and all change sign in the inverted crystal.", "Each largest value is over all polarisations of the light and directions of the field. The field's sense, which isn't given, is the one that makes r positive, and its parts' signs follow that.", "A field E changes the refractive index n by −n³rE/2.", "The remaining notes are on the crystal's structure and ground state.", "The gap in r²SCAN is typically 20 to 30% too narrow, by our tests."], "values": {"largest_r_pm_per_V": 1.59, "largest_n3r_pm_per_V": 11.8, "largest_n3r_over_the_permittivity_along_the_field_pm_per_V": 1.76, "of_the_largest_r": {"light_polarised": "along c", "field": "along c", "electrons_part_pm_per_V": 0.15, "ions_part_pm_per_V": 1.44, "clamped_permittivity_along_the_field": 6.71, "vibrations_that_give_most": [{"frequency_cm-1": 322, "part_pm_per_V": 1.44, "kinetic_energy": "57% on Mg and 43% on S"}]}, "r_pm_per_V": {"r33": 1.59, "r13": -0.35, "r51": -0.28}, "electrons_parts_pm_per_V": {"r33": 0.15, "r13": 0.16, "r51": 0.16}, "ions_parts_pm_per_V": {"r33": 1.44, "r13": -0.51, "r51": -0.44}, "refractive_indices_for_light_polarised": {"across c": 1.931, "along c": 1.953}}, "measured": ["Measured on MgS (halite type, Fm-3m): refractive index 2.272 (at 589 nm).", "Measured on MgS (halite structure, Fm-3m): refractive index 2.27 (at 589 nm).", "Measured on MgS (Fm-3m): refractive index 2.271 (at 589 nm, 298 K).", "Measured on MgS (B1, Fm-3m): refractive index 2.271 (at 589 nm)."], "structure": {"cell": {"a": 4.029, "c": 6.455}, "sites": [["Mg", "2b", "1/3", "2/3", 0], ["S", "2b", "1/3", "2/3", 0.3806]], "relaxed_in": "r²SCAN", "starting_structure": "a calculated one from the Open Quantum Materials Database"}, "ground_state": {"method": "r²SCAN", "program": "dft", "energy_above_hull_meV_per_atom": 23, "magnetic_order": "none"}, "notes_on_the_results": {"notes": ["The electrons' response keeps r²SCAN's own gap, which is about 4.1 eV on its k-mesh, though a mesh can miss the band edges. The cell is clamped, as above its acoustic resonances, so the part that a piezoelectric strain adds is left out.", "The product n³r is largest for about the same light and field as r.", "The ratio of n³r to the clamped permittivity along the field is largest for about the same light and field as r.", "The remaining notes are on the crystal's structure and ground state.", "The crystal lies 23 meV per atom above another structure of this formula, a measured one (COD 9008672) in space group Fm-3m."]}, "run_times": {"this_property": ["r²SCAN DFPT Raman tensors and χ⁽²⁾ with their ground state (4 atoms, 48 k-points, 320-point k-mesh for the density and further k-points of its own for the field's response): 13 s on 16 vCPUs (Intel Xeon).", "r²SCAN DFPT Γ-point phonons, permittivity and Born charges with their ground state (4 atoms, 144 k-points, further k-points of its own for the field's response): 23 s on 4 vCPUs (Intel Xeon).", "Together these used 5.0 vCPU-minutes."]}}